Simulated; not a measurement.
{"step": "CHCHC* → CCHC* + H*", "face": "Rh(111)", "about": "Part of a network of reactions for the thermal atomic layer deposition of Rh on itself. The slab was cut from the crystal at rev-vdW-DF2's lattice (a = 3.811 Å), and is 6.6 Å thick, with its lowest 50% of atoms held. In rev-vdW-DF2's tests of this slab with Cl, CO and an adatom, a finer k-mesh than the energies' moved an energy of adsorption by up to 0.01 eV (0.6%), a wider cell (where the site was the same) by 0.04 eV (2.1%), and more held layers by 0.06 eV (3.0%), where the percentages are of those energies' mean size. The clean slab has no moment in rev-vdW-DF2, but r²SCAN+rVV10 has a magnetic state that is 3 meV an atom lower, which isn't used.", "method": "Plane-wave PAW DFT in our DFT code. rev-vdW-DF2 made the structures and vibrations, from starts that learned potentials proposed, and r²SCAN+rVV10, optB88-vdW and RPBE are single points on those structures. optB88-vdW is close kin to rev-vdW-DF2, so their agreement shows little, and RPBE has no dispersion, so it binds large fragments too weakly. A star marks what is adsorbed. Each fragment is alone in its cell on a clean face, where a film that grows is crowded and rough. Energies are electronic, with no zero-point energy unless they say so. The slab is Rh64, with its lowest 32 atoms held, in a cell of 1.01 nm² by 22.5 Å, with a dipole correction. Its k-mesh is 2×2 shifted for structures and 3×3 shifted for energies, which are extrapolated from a Gaussian smearing of 0.2 eV. Each energy had a search for lower electronic states. rev-vdW-DF2's also tested for a magnet, and the other methods have spin only where it found one. Wavenumbers are with the slab held still, so by the reduced mass the stretch of a bond to one of its atoms is too low, by up to about half where that atom is much the lighter. Reactants and products are each at their lowest found, and apart, from runs that aren't among those timed here. Atoms count as bonded within 1.22 times the sum of their covalent radii plus 0.1 Å, and hollows of different stacking aren't told apart.", "search": "The learned potential PET-MAD began 18 scans and 40 guesses with the bonds half made, and refined the lowest, which it also tried at 24 other places. Another learned potential climbed from 32 copies of the lowest tops. DFT tried 2 of the lowest paths, and a lower one may exist. Moves between sites and conformers are taken to be faster than the step. One calculator jumped between all these structures, which is the likely cause of any warning on its trajectory's energy.", "known_errors": ["Against 15 barriers of small molecules on Ru, Rh, Ir and NiAl, derived from measurements (three are those of functionals that match molecular beams, one of them RPBE), the mean absolute error was 0.41 eV (46% of the mean size) in rev-vdW-DF2, 0.50 (55%) in r²SCAN+rVV10, 0.35 (39%) in optB88-vdW and 0.16 (18%) in RPBE. On average rev-vdW-DF2 put the 7 from the gas 0.56 eV (77%) too low, the 5 splittings on the surface 0.29 eV (31%) too low and the 3 recombinations 0.28 eV (22%) too high. In rev-vdW-DF2, 29 differences between them of over 0.2 eV (0.87 on average) were 58% off, and 86% had the right sign. So rev-vdW-DF2 missed our pass mark (0.2 eV and 25%, with differences under 50% off and 85% right in sign). RPBE met it. Trends between faces are barely tested. No measured case had a halogen, a precursor or a large ligand, or was on Mo or a silicide.", "A random 162 steps were searched again on PET-MAD alone, about three times as hard and from another seed. In rev-vdW-DF2 its top was over 0.1 eV lower (about 14% of a typical barrier) in 24, and that much higher in 11. Only 10 of the lower ones were converged saddles that lead to the products, and those were at most 0.5 eV lower.", "As a test of the program alone, VASP made r²SCAN+rVV10 single points on the same structures for 1099 steps of smaller fragments without spin. Its barriers differed from our DFT code's by a mean 0.004 eV (0.6% of their mean size), and by at most 0.03."], "outcome": "The top is a saddle that was converged on DFT's forces, with a negative curvature along its mode. DFT relaxations from its two sides gave the structures before and after it. Those could stop at 0.05 eV/Å, so either may be a shelf and no true minimum.", "top_above_the_reactants_eV": {"rev-vdW-DF2": 0.75, "r²SCAN+rVV10": 0.75, "optB88-vdW": 0.84, "RPBE": 0.81, "range": "0.09 eV, 11% of their mean size (0.09 eV without RPBE)"}, "reaction_energy_eV": {"rev-vdW-DF2": 0.23, "r²SCAN+rVV10": 0.19, "optB88-vdW": 0.32, "RPBE": 0.29, "range": "0.13 eV, 50% of their mean size (0.13 eV without RPBE)", "signs": "agree"}, "rates": {"about": "By transition-state theory, at kT/h over the highest in free energy of the top and the two sides, with no tunnelling, diffusion or count of equivalent paths. Where two fragments meet, a constant is per site, and is to be multiplied by both coverages. The adsorbate's atoms vibrate harmonically on a rigid slab, with imaginary modes and those under 50 cm⁻¹ raised to that, which understates the entropy of what is loosely bound.", "°C": [200, 300, 400], "forward": {"rev-vdW-DF2_zero_point_change_to_the_top_eV": -0.15, "rev-vdW-DF2_prefactor_over_the_top_at_300_°C_per_s": "7.6e+12", "log10_rate_constant_per_s": {"rev-vdW-DF2": [6.4, 7.6, 8.4], "r²SCAN+rVV10": [6.4, 7.6, 8.4], "optB88-vdW": [5.5, 6.8, 7.8], "RPBE": [5.8, 7.1, 8.0], "range": [0.9, 0.8, 0.6], "range_without_RPBE": [0.9, 0.8, 0.6]}}, "backward": {"rev-vdW-DF2_zero_point_change_to_the_top_eV": -0.02, "rev-vdW-DF2_prefactor_over_the_top_at_300_°C_per_s": "1.2e+13", "log10_rate_constant_per_s": {"rev-vdW-DF2": [7.6, 8.6, 9.3], "r²SCAN+rVV10": [7.2, 8.2, 9.0], "optB88-vdW": [7.6, 8.6, 9.3], "RPBE": [7.6, 8.6, 9.3], "range": [0.4, 0.4, 0.3], "range_without_RPBE": [0.4, 0.4, 0.3]}}}, "in_rev-vdW-DF2": {"apart": {"CHCHC*": "C to 3 Rh; C to 1 Rh; C to 2 Rh", "CCHC*": "C to 3 Rh (×2); C to 1 Rh", "H*": "H to 3 Rh"}, "along_the_path": {"before": {"eV_against_the_top_on_the_structures_mesh": -0.76, "parting_C4–H5_Å": 1.1, "bonded": "C to 3 Rh; C to 1 Rh; C to 2 Rh"}, "top": {"eV_against_the_top_on_the_structures_mesh": 0.0, "parting_C4–H5_Å": 1.63, "bonded": "C to 3 Rh (×2); C to 1 Rh; H to 1 Rh"}, "after": {"eV_against_the_top_on_the_structures_mesh": -0.58, "parting_C4–H5_Å": 3.33, "bonded": "C to 3 Rh (×2); C to 1 Rh; H to 3 Rh"}}, "at_the_top": {"bonds_to_the_slab_Å": {"C1–Rh(s)": [1.95, 2.03, 2.06], "C2–Rh(s)": [2.14], "C4–Rh(s)": [1.96, 2.05, 2.07], "H5–Rh(s)": [1.63]}, "own_bonds_Å": {"C1–C2": 1.46, "C2–H3": 1.09, "C2–C4": 1.46}, "bader_charge_e": -0.56, "bader_charges_e": {"C1": -0.32, "C2": -0.04, "H3": 0.09, "C4": -0.29, "H5": 0.01}, "work_function_eV": {"clean": 5.43, "with_it": 5.12}, "d_band_centre_of_the_bonded_atoms_when_clean_eV": -1.77, "largest_move_of_a_slab_atom_Å": 0.24, "wavenumbers_cm-1": "824i 304 316 389 437 473 493 531 627 807 1039 1114 1182 1810 3044", "structure_Å": "C1 0.00 0.00 1.28; C2 1.20 -0.41 2.01; H3 1.19 -1.12 2.84; C4 2.40 0.02 1.31; H5 3.73 -0.78 1.86; Rh(s) -1.48 -0.87 0.18; Rh(s) -0.14 1.53 0.08; Rh(s) 1.22 -0.99 -0.05; Rh(s) 2.55 1.53 0.08; Rh(s) 3.90 -0.87 0.24"}}, "run_times": ["a search for a fragment's poses with the learned potential PET-MAD (69 atoms): 176 s on 16 vCPUs (AMD EPYC).", "a search for a step's saddles with the learned potential PET-MAD (69 atoms): 379 s on 16 vCPUs (AMD EPYC).", "rev-vdW-DF2 search for a saddle and its ends in our DFT code, with the learned potential PET-MAD choosing the steps (69 atoms): 429 s on 16 vCPUs (AMD EPYC).", "rev-vdW-DF2 relaxation of a slab in our DFT code (64 atoms): 27 s on 16 vCPUs (AMD EPYC).", "rev-vdW-DF2 single point on a slab in our DFT code, with a search for lower electronic states, 3 runs (64 to 69 atoms): 21 to 254 s each on 16 vCPUs (AMD EPYC).", "r²SCAN+rVV10 single point on a slab in our DFT code, with a search for lower electronic states, 2 runs (64 to 69 atoms): 103 to 167 s each on 16 vCPUs (AMD EPYC).", "optB88-vdW single point on a slab in our DFT code, with a search for lower electronic states, 2 runs (64 to 69 atoms): 43 to 44 s each on 16 vCPUs (AMD EPYC).", "RPBE single point on a slab in our DFT code, with a search for lower electronic states, 2 runs (64 to 69 atoms): 26 to 34 s each on 16 vCPUs (AMD EPYC).", "searches for saddles and their ends with a learned potential, and not DFT (69 atoms): 11 s on one shared H100.", "rev-vdW-DF2 force constants of an adsorbate by finite differences in our DFT code (69 atoms): 405 s on 16 vCPUs (AMD EPYC)."]}